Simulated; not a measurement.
{"material": "amorphous GaYO₃ on 4H-SiC", "family": "amorphous insulators on GaN and silicon carbide", "design": {"channel": "4H-SiC", "host": "Y", "guest": "Ga", "share": 0.5, "nitrogen": 0}, "what": "one cell of amorphous GaYO₃", "formula": "Ga22Y22O66", "method": "Quenched from the melt with the learned potential PET-MAD, which also gave the vibrations, and relaxed with its cell in r²SCAN (our DFT code). The gap with vibrations is from one snapshot, so its difference from the gap at rest is noisy. A gap is at Γ. It passes over one filled level for every 20 anions, and up to as many empty ones that are spread over fewer than ten atoms. The optical permittivity is from r²SCAN in VASP.", "check_against_measurements": {"summary": "Barriers for holes were compared with 18 photoemission values from three groups, mostly of simple oxides on GaN. A change of insulator within one group's values was 0.63 eV off, against 1.03 eV for predicting no change, but among the metal oxides alone it was hardly better than predicting no change. Barriers for electrons failed the same check (1.6 eV off, no better than no change), and oxynitrides, the interface's own dipole and the other properties are unchecked.", "properties": {"barrier for holes": {"bar": "missed, with an error in a change of 0.63 eV, where 0.5 was allowed and predicting no change gives 1.03", "least_change_taken_as_resolved": "0.65 eV"}}, "failed": {"barrier for electrons": "an error in a change of 1.63 eV, against a bar of 0.50 and 1.60 for predicting no change"}}, "known_limit": "Against 12 measured cases on GaN and SiC, ten of this method's conduction edges were within about 0.8 eV, as often high as low. MgO's was about 3 eV too low, and that of an oxide of Al and Ti 1.5 eV too high. So a change in the barrier for electrons between insulators was no better than predicting none.", "caveats": ["By our own rule, a cell is partly crystallised if its cations' strongest Bragg peak is over half a perfect crystal's. Glassy ones have 0.15 to 0.4 of it, and some lie between.", "The hybrid's gaps of these glasses can miss those of real films by about 2 eV either way. Silica's is 9.9 eV against a measured 8.9 (Afanas'ev and Stesmans, 2000), and MgO's barriers on GaN are 2.3 eV for holes and 0.1 for electrons, against a measured 1.2 and 2.8 (Supardan and colleagues, 2019)."], "quench_ps": 13.8, "partly_crystallised": false, "density_g_cm3": 4.975, "optical_permittivity_zz": 3.567, "gap_ev": {"r2scan": 3.654, "hse06": 4.711, "dielectric_dependent_pbe0": 5.733, "dielectric_dependent_pbe0_with_vibrations": 5.465}, "cations": {"Ga": {"anions_around": 4.273, "median_bond_angstrom": 1.873}, "Y": {"anions_around": 6.545, "median_bond_angstrom": 2.322}}, "largest_force_left_ev_angstrom": 0.034, "structure_from_learned_potential": {"lattice_angstrom": [[11.514, 0.0, 0.0], [0.0, 11.514, 0.0], [0.0, 0.0, 11.514]], "sites_fractional": [["O", 0.9454, 0.7979, 0.1502], ["O", 0.1826, 0.5038, 0.1762], ["O", 0.0932, 0.8661, 0.9503], ["Y", 0.2536, 0.9535, 0.0345], ["O", 0.0183, 0.0514, 0.7011], ["Ga", 0.7337, 0.8803, 0.95], ["O", 0.001, 0.4981, 0.7836], ["O", 0.5571, 0.4389, 0.8701], ["O", 0.4646, 0.7273, 0.7082], ["Y", 0.2205, 0.987, 0.6642], ["O", 0.9927, 0.7422, 0.6856], ["Ga", 0.702, 0.8247, 0.418], ["O", 0.7286, 0.8854, 0.112], ["O", 0.3379, 0.9442, 0.4992], ["Ga", 0.794, 0.7345, 0.1398], ["O", 0.3046, 0.3971, 0.0119], ["Ga", 0.5379, 0.1238, 0.0613], ["Y", 0.8751, 0.5923, 0.4276], ["Ga", 0.271, 0.2402, 0.3876], ["Ga", 0.0773, 0.0688, 0.2415], ["Ga", 0.0004, 0.8003, 0.3039], ["O", 0.1155, 0.9084, 0.2695], ["O", 0.8344, 0.9343, 0.8327], ["Ga", 0.2874, 0.7851, 0.2557], ["O", 0.5604, 0.0981, 0.2182], ["O", 0.5679, 0.3481, 0.5974], ["O", 0.252, 0.5945, 0.5657], ["O", 0.7001, 0.9734, 0.3634], ["O", 0.084, 0.0831, 0.0783], ["O", 0.203, 0.0631, 0.8565], ["O", 0.2227, 0.7641, 0.4021], ["Ga", 0.713, 0.1005, 0.4636], ["O", 0.1361, 0.3234, 0.7855], ["O", 0.531, 0.5967, 0.1004], ["O", 0.6819, 0.1909, 0.7843], ["O", 0.7232, 0.8256, 0.5835], ["Y", 0.9253, 0.8966, 0.5938], ["Y", 0.3444, 0.5905, 0.08], ["Y", 0.976, 0.5015, 0.1559], ["O", 0.8029, 0.5718, 0.1264], ["Y", 0.6643, 0.0108, 0.714], ["O", 0.1932, 0.1022, 0.3513], ["O", 0.5845, 0.4479, 0.3371], ["O", 0.5816, 0.0694, 0.5449], ["O", 0.6047, 0.8924, 0.8582], ["Y", 0.7022, 0.3858, 0.7312], ["O", 0.3918, 0.2602, 0.8142], ["Ga", 0.7577, 0.2129, 0.9281], ["Y", 0.1889, 0.5581, 0.3776], ["O", 0.9227, 0.188, 0.9168], ["O", 0.7233, 0.2168, 0.3596], ["O", 0.4555, 0.0246, 0.7265], ["O", 0.8937, 0.3077, 0.7034], ["Y", 0.4522, 0.1942, 0.6243], ["Ga", 0.2214, 0.3505, 0.1528], ["O", 0.0961, 0.9304, 0.5283], ["Y", 0.0055, 0.0168, 0.8865], ["Ga", 0.9464, 0.3511, 0.8522], ["Ga", 0.9918, 0.2266, 0.0704], ["O", 0.3506, 0.8472, 0.9072], ["O", 0.7883, 0.3746, 0.9156], ["O", 0.2333, 0.7879, 0.6865], ["Y", 0.3806, 0.7408, 0.5321], ["Y", 0.6755, 0.543, 0.9804], ["O", 0.2007, 0.3717, 0.4444], ["Y", 0.5522, 0.632, 0.2927], ["O", 0.4216, 0.0469, 0.9941], ["O", 0.0364, 0.5608, 0.5275], ["O", 0.5326, 0.8089, 0.3999], ["Y", 0.7616, 0.0597, 0.1974], ["Ga", 0.2439, 0.2061, 0.7936], ["O", 0.7379, 0.5799, 0.7895], ["O", 0.7762, 0.7234, 0.9659], ["Ga", 0.1236, 0.6788, 0.6156], ["O", 0.5245, 0.6065, 0.505], ["O", 0.0308, 0.6162, 0.9887], ["O", 0.3345, 0.2966, 0.2452], ["Ga", 0.4586, 0.9556, 0.8666], ["Ga", 0.071, 0.7537, 0.0563], ["Y", 0.4783, 0.9928, 0.3679], ["Ga", 0.4474, 0.3455, 0.9355], ["Ga", 0.5981, 0.463, 0.4942], ["Ga", 0.9341, 0.1686, 0.6323], ["O", 0.9089, 0.4454, 0.3241], ["O", 0.8499, 0.2306, 0.1421], ["O", 0.5224, 0.2831, 0.0663], ["Y", 0.1548, 0.4811, 0.8997], ["Ga", 0.2006, 0.9415, 0.4109], ["O", 0.0819, 0.2788, 0.2035], ["O", 0.9942, 0.2458, 0.5081], ["Y", 0.9101, 0.6582, 0.8343], ["O", 0.2922, 0.6083, 0.891], ["O", 0.93, 0.0691, 0.2957], ["O", 0.0265, 0.3733, 0.0007], ["O", 0.3536, 0.9253, 0.2274], ["Ga", 0.335, 0.7296, 0.8007], ["Y", 0.9118, 0.2623, 0.3352], ["O", 0.7381, 0.522, 0.5553], ["O", 0.4228, 0.1943, 0.4248], ["O", 0.6892, 0.0952, 0.0103], ["Y", 0.5257, 0.2809, 0.2738], ["O", 0.361, 0.639, 0.2747], ["O", 0.8159, 0.0683, 0.5836], ["Y", 0.0839, 0.385, 0.6005], ["Y", 0.6356, 0.6719, 0.6574], ["O", 0.2599, 0.1727, 0.6329], ["O", 0.0298, 0.6412, 0.2962], ["O", 0.9005, 0.8014, 0.4277], ["O", 0.7335, 0.7082, 0.3055], ["O", 0.2254, 0.7531, 0.1092]]}, "structure_after_r2scan": {"lattice_angstrom": [[11.377, -0.031, 0.161], [-0.031, 11.659, 0.042], [0.161, 0.042, 11.44]], "sites_fractional": [["O", 0.9478, 0.7944, 0.1495], ["O", 0.1847, 0.501, 0.1804], ["O", 0.0915, 0.8676, 0.9503], ["Y", 0.2461, 0.9559, 0.0405], ["O", 0.0196, 0.0525, 0.7013], ["Ga", 0.7325, 0.8784, 0.9477], ["O", 0.0043, 0.4972, 0.7817], ["O", 0.557, 0.4397, 0.8673], ["O", 0.4629, 0.732, 0.7071], ["Y", 0.2205, 0.9865, 0.6634], ["O", 0.9887, 0.7399, 0.6827], ["Ga", 0.7043, 0.8242, 0.4166], ["O", 0.7344, 0.8868, 0.1101], ["O", 0.338, 0.9429, 0.5002], ["Ga", 0.7951, 0.7342, 0.1368], ["O", 0.3053, 0.3984, 0.0117], ["Ga", 0.5369, 0.1239, 0.0622], ["Y", 0.8761, 0.594, 0.4283], ["Ga", 0.2711, 0.2393, 0.3898], ["Ga", 0.0749, 0.0727, 0.2463], ["Ga", 0.0031, 0.7996, 0.3024], ["O", 0.1139, 0.9134, 0.2668], ["O", 0.8334, 0.9348, 0.8267], ["Ga", 0.2906, 0.7833, 0.2563], ["O", 0.5617, 0.0987, 0.2187], ["O", 0.5673, 0.349, 0.5996], ["O", 0.2529, 0.5951, 0.5652], ["O", 0.701, 0.9722, 0.362], ["O", 0.0791, 0.0833, 0.0802], ["O", 0.2006, 0.063, 0.8581], ["O", 0.2183, 0.7658, 0.4026], ["Ga", 0.7162, 0.0969, 0.4622], ["O", 0.134, 0.3215, 0.7851], ["O", 0.532, 0.5952, 0.101], ["O", 0.6817, 0.1918, 0.7815], ["O", 0.7207, 0.8236, 0.5832], ["Y", 0.9238, 0.896, 0.5963], ["Y", 0.3441, 0.5898, 0.0804], ["Y", 0.9775, 0.5029, 0.1554], ["O", 0.8045, 0.5721, 0.123], ["Y", 0.6622, 0.0123, 0.7153], ["O", 0.1942, 0.1024, 0.3519], ["O", 0.5808, 0.4481, 0.3378], ["O", 0.5815, 0.067, 0.5453], ["O", 0.6011, 0.8952, 0.8621], ["Y", 0.7036, 0.3875, 0.7295], ["O", 0.3891, 0.2609, 0.8141], ["Ga", 0.7569, 0.2132, 0.9241], ["Y", 0.1893, 0.558, 0.3776], ["O", 0.9245, 0.1888, 0.9165], ["O", 0.7185, 0.2173, 0.3627], ["O", 0.4544, 0.0271, 0.7298], ["O", 0.8979, 0.3065, 0.7011], ["Y", 0.4547, 0.1943, 0.6243], ["Ga", 0.2232, 0.3498, 0.155], ["O", 0.0957, 0.932, 0.5282], ["Y", 0.0031, 0.0169, 0.8871], ["Ga", 0.9513, 0.3484, 0.8505], ["Ga", 0.992, 0.2279, 0.07], ["O", 0.3435, 0.8513, 0.9085], ["O", 0.789, 0.3727, 0.9134], ["O", 0.2296, 0.7872, 0.687], ["Y", 0.3808, 0.7418, 0.5315], ["Y", 0.6762, 0.5388, 0.9808], ["O", 0.2038, 0.373, 0.4443], ["Y", 0.5542, 0.6303, 0.2929], ["O", 0.4172, 0.0484, 0.0001], ["O", 0.0362, 0.5594, 0.5268], ["O", 0.533, 0.8075, 0.3976], ["Y", 0.7624, 0.06, 0.1949], ["Ga", 0.2409, 0.204, 0.7932], ["O", 0.7394, 0.5785, 0.7897], ["O", 0.7745, 0.7235, 0.9641], ["Ga", 0.1229, 0.6776, 0.6146], ["O", 0.5254, 0.6074, 0.5063], ["O", 0.0368, 0.6146, 0.9865], ["O", 0.3367, 0.294, 0.2442], ["Ga", 0.4541, 0.9589, 0.871], ["Ga", 0.0745, 0.7511, 0.0526], ["Y", 0.4812, 0.9921, 0.3699], ["Ga", 0.448, 0.3431, 0.9342], ["Ga", 0.5953, 0.4637, 0.4954], ["Ga", 0.9363, 0.1669, 0.6299], ["O", 0.9082, 0.4473, 0.3252], ["O", 0.8475, 0.2321, 0.1443], ["O", 0.5259, 0.2818, 0.0631], ["Y", 0.1598, 0.4794, 0.8954], ["Ga", 0.2027, 0.9418, 0.4074], ["O", 0.0819, 0.2765, 0.2035], ["O", 0.9956, 0.2463, 0.504], ["Y", 0.912, 0.6538, 0.8343], ["O", 0.2946, 0.6107, 0.8928], ["O", 0.9251, 0.0741, 0.3013], ["O", 0.0274, 0.3745, 0.0011], ["O", 0.3537, 0.9246, 0.234], ["Ga", 0.3309, 0.735, 0.8029], ["Y", 0.9072, 0.2657, 0.3356], ["O", 0.737, 0.5209, 0.556], ["O", 0.4242, 0.1943, 0.4258], ["O", 0.6904, 0.095, 0.0086], ["Y", 0.5295, 0.2802, 0.2754], ["O", 0.3611, 0.6388, 0.2764], ["O", 0.8177, 0.0671, 0.5824], ["Y", 0.0806, 0.3855, 0.5997], ["Y", 0.6344, 0.6706, 0.6597], ["O", 0.2605, 0.1708, 0.6326], ["O", 0.0309, 0.6419, 0.2954], ["O", 0.8998, 0.8024, 0.4281], ["O", 0.7361, 0.7077, 0.3041], ["O", 0.2266, 0.7527, 0.1111]]}, "run_times": ["r²SCAN and HSE06 on the channel's crystal in our DFT code (8 atoms): 8 s on 16 vCPUs (Intel Xeon).", "melt, quench and vibrations of the glass with PET-MAD, 6 runs (110 atoms): 2,255 to 2,352 s each on 4 vCPUs (AMD EPYC).", "r²SCAN relaxation of the glass in our DFT code, 6 runs (110 atoms): 158 to 882 s each on 16 vCPUs (AMD EPYC, Intel Xeon).", "levels of the glass in our DFT code, once with HSE06 and twice with dielectric-dependent PBE0, 6 runs (110 atoms): 280 to 1,529 s each on 16 vCPUs (AMD EPYC, Intel Xeon).", "melt and quench of the insulator on the channel with PET-MAD, 10 runs (280 atoms): 622 to 1,478 s each on 16 vCPUs (AMD EPYC, Intel Xeon).", "r²SCAN relaxation of the stack in our DFT code, 10 runs (376 atoms): 293 to 908 s each on 16 vCPUs (AMD EPYC, Intel Xeon)."]}